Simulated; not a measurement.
{"title": "Cr dissolved in TiSi", "series": ["Cr in silicides, between the sites", "Cr in silicides, on a metal's site", "Cr in silicides, on a non-metal's site", "Guests in TiSi, between the sites", "Guests in TiSi, on the Si site", "Guests in TiSi, on the Ti site"], "method": "Plane-wave PAW DFT in our DFT code, in a neutral periodic cell of the ideal crystal, of fixed size, at 0 K, with no zero-point energy or spin–orbit coupling. The learned potential PET-MAD-S 1.6 proposed starting structures, and gives none of the values. r²SCAN relaxed them with quicker settings: a 2×2×2 k-mesh, a smearing of 0.2 eV, coarser grids, larger cores for a host's late metals, and plane waves that fade out around 390 eV. r²SCAN's energies are single points at those structures, on a 6×6×5 mesh (interpolated from a coarser one) with that cutoff at 510 eV and a search for lower electronic and magnetic states, and are extrapolated from a smearing of 0.1 eV to none. PBEsol, RPBE and optB86b-vdW gave single points on the coarse mesh, with spin only where r²SCAN has moments and with those structures stretched to each one's own lattice, and take r²SCAN's correction for the mesh.", "definitions": "A solution energy is that of putting one guest atom in the crystal, and is positive where that costs energy. The guest comes from body-centred cubic Cr, begun antiferromagnetic, whose atoms' moments, in μB, are 2.5 in r²SCAN, 0.0 in PBEsol, 1.4 in RPBE and 0.8 in optB86b-vdW. A removed host atom goes to a reservoir at either of two limits. Each is where the host meets that pure element (hexagonal close-packed Ti; diamond-cubic Si) or, if that comes first, where the other element's vacancies cost nothing. Each method has its own limits, which are named as in r²SCAN. These are outer bounds, which ignore antisites, the host's other compounds and any that the guest would form. A relaxation volume is by how much the defect would swell the crystal at a fixed shape (which the bulk modulus also assumes), from the cell's pressure. The strain energy is roughly what that swelling would take off the solution energy, and hasn't been taken off. A route's highest saddle includes the making of any vacancy, and so is its activation energy in equilibrium, along its easiest direction. Routes and sites that aren't listed aren't compared, and may be lower.", "known_errors": "These solution energies haven't been checked against measurements. Interstitials' barriers in compounds haven't been checked against measurements. In compounds, activation energies were on average 51% off the measured ones, and 9 of 10 were too high. That misses our mark for the values. In tests, a final mesh 1.6 times as dense moved 9 solution energies by 0.03 eV on average (0.9% of their size, and 0.06 eV at most). Cells of twice the size moved 15 solution energies by 0.05 eV on average (1.4% of their size, and 0.19 eV at most). VASP in our DFT code's place moved 9 solution energies by 0.01 eV on average (0.3% of their size, and 0.03 eV at most).", "host": {"name": "TiSi", "structure": "FeB type", "space_group": "Pnma (62)", "r²SCAN lattice constants, Å": [6.507, 3.631, 4.99], "r²SCAN bulk modulus, GPa": 155, "supercell": "96 sites, at least 11.91 Å from their images", "formation energy, eV per atom": {"r²SCAN": -0.8, "PBEsol": -0.85, "RPBE": -0.74, "optB86b-vdW": -0.77}, "r²SCAN mean Bader charges, e": {"Ti": 1.26, "Si": -1.26}, "r²SCAN chemical potentials, in eV from the pure elements'": {"Ti-rich": {"Ti": 0.0, "Si": -1.61}, "Si-rich": {"Ti": -1.61, "Si": 0.0}}}, "sites": {"on the Ti site": {"solution energy, eV": {"against pure Ti": {"r²SCAN": 1.87, "PBEsol": 1.85, "RPBE": 1.69, "optB86b-vdW": 1.83}, "Ti-rich": {"r²SCAN": 1.87, "PBEsol": 1.85, "RPBE": 1.69, "optB86b-vdW": 1.83}, "Si-rich": {"r²SCAN": 0.26, "PBEsol": 0.14, "RPBE": 0.22, "optB86b-vdW": 0.29}}, "agreement": "r²SCAN, PBEsol, RPBE and optB86b-vdW put its value against pure Ti from 1.69 to 1.87 eV, a spread of 10% of r²SCAN's value.", "in r²SCAN": {"guest's nearest atoms' distances, Å": {"Si": [2.53, 2.53, 2.53, 2.54, 2.54, 2.7, 2.73], "Ti": [3.21, 3.21, 3.23, 3.23, 3.23, 3.24]}, "guest's Bader charge, e": 0.66, "guest's Bader volume, Å³": 12.0, "guest's moment, μB": 2.5, "relaxation volume, Å³": -2.3, "guest's moment in the other methods, μB": {"PBEsol": 1.14, "RPBE": 1.88, "optB86b-vdW": 1.42}, "those distances in the perfect crystal, Å": {"Si": [2.56, 2.57, 2.57, 2.57, 2.57, 2.72, 2.76], "Ti": [3.19, 3.19, 3.23, 3.23, 3.23, 3.23]}, "guest's distance from the site, Å": 0.02, "largest move of a host atom, Å": 0.05, "strain energy of the fixed cell, eV": 0.0, "atoms around the guest (x y z from it, Å)": "Si -0.86 0.00 -2.38; Si 1.77 -1.81 0.08; Si 1.77 1.81 0.08; Si -1.41 -1.80 1.10; Si -1.41 1.80 1.10; Si -0.86 0.00 2.56; Si 2.36 0.00 -1.37; Ti -2.31 -1.82 -1.29; Ti -2.31 1.82 -1.28; Ti 0.95 -1.82 2.50; Ti 0.95 1.82 2.50; Ti 0.95 -1.82 -2.50; Ti 0.95 1.83 -2.50; Ti 3.23 0.00 1.22; Ti -3.27 0.00 1.21"}}, "on the Si site": {"solution energy, eV": {"against pure Si": {"r²SCAN": 2.73, "PBEsol": 2.6, "RPBE": 2.31, "optB86b-vdW": 2.39}, "Ti-rich": {"r²SCAN": 1.12, "PBEsol": 0.89, "RPBE": 0.83, "optB86b-vdW": 0.84}, "Si-rich": {"r²SCAN": 2.73, "PBEsol": 2.6, "RPBE": 2.31, "optB86b-vdW": 2.39}}, "agreement": "r²SCAN, PBEsol, RPBE and optB86b-vdW put its value against pure Si from 2.31 to 2.73 eV, a spread of 15% of r²SCAN's value.", "in r²SCAN": {"guest's nearest atoms' distances, Å": {"Si": [2.42, 2.42, 3.11], "Ti": [2.44, 2.51, 2.51, 2.58, 2.58, 2.75, 2.93]}, "guest's Bader charge, e": -0.67, "guest's Bader volume, Å³": 16.2, "guest's moment, μB": 0.0, "relaxation volume, Å³": 2.0, "those distances in the perfect crystal, Å": {"Si": [2.39, 2.39], "Ti": [2.56, 2.57, 2.57, 2.57, 2.57, 2.72, 2.76]}, "guest's distance from the site, Å": 0.19, "largest move of a host atom, Å": 0.12, "strain energy of the fixed cell, eV": 0.0, "atoms around the guest (x y z from it, Å)": "Si -0.70 -1.79 1.48; Si -0.70 1.79 1.48; Ti 0.64 0.00 -2.36; Ti 1.62 -1.90 0.18; Ti 1.62 1.90 0.18; Ti -1.55 -1.78 -1.03; Ti -1.55 1.78 -1.03; Ti 0.67 0.00 2.67; Ti -2.54 0.00 1.45; Si 2.97 0.00 -0.94"}}, "added, as an interstitial": {"solution energy, eV": {"r²SCAN": 4.3, "PBEsol": 3.92, "RPBE": 3.82, "optB86b-vdW": 3.85}, "agreement": "r²SCAN, PBEsol, RPBE and optB86b-vdW put it from 3.82 to 4.30 eV, a spread of 11% of r²SCAN's value.", "in r²SCAN": {"form": "The guest lies off the sites, 1.98 Å from the nearest.", "guest's nearest atoms' distances, Å": {"Ti": [2.26, 2.26, 2.35, 2.36], "Si": [2.28, 2.29, 2.48, 2.48]}, "guest's Bader charge, e": -0.41, "guest's Bader volume, Å³": 12.1, "guest's moment, μB": 0.26, "relaxation volume, Å³": 16.9, "atoms around the guest (x y z from it, Å)": "Ti 0.26 -2.08 -0.84; Ti 0.26 2.08 -0.84; Si -1.24 0.00 -1.91; Si 2.13 0.00 -0.85; Ti 1.38 0.00 1.90; Ti -2.29 0.00 0.59; Si -0.61 1.77 1.62; Si -0.61 -1.77 1.62; Si 2.66 -1.85 0.60; Si 2.66 1.85 0.60; Si -1.21 0.00 3.13; Ti 1.15 0.00 -3.20", "strain energy of the fixed cell, eV": 0.1}}}, "compared": {"Ti-rich": {"lowest of these sites": {"r²SCAN": "Si site", "PBEsol": "Si site", "RPBE": "Si site", "optB86b-vdW": "Si site"}, "each route's highest saddle over the guest on its lowest site, eV": {"as an interstitial": {"r²SCAN": 4.03, "PBEsol": 3.8, "RPBE": 3.84, "optB86b-vdW": 3.79}, "by Ti vacancies": {"r²SCAN": 7.1, "PBEsol": 7.34, "RPBE": 6.7, "optB86b-vdW": 7.1}}, "lowest of these routes": {"r²SCAN": "as an interstitial", "PBEsol": "as an interstitial", "RPBE": "as an interstitial", "optB86b-vdW": "as an interstitial"}}, "Si-rich": {"lowest of these sites": {"r²SCAN": "Ti site", "PBEsol": "Ti site", "RPBE": "Ti site", "optB86b-vdW": "Ti site"}, "each route's highest saddle over the guest on its lowest site, eV": {"as an interstitial": {"r²SCAN": 4.88, "PBEsol": 4.56, "RPBE": 4.45, "optB86b-vdW": 4.34}, "by Ti vacancies": {"r²SCAN": 4.74, "PBEsol": 4.67, "RPBE": 4.35, "optB86b-vdW": 4.56}}, "lowest of these routes": {"r²SCAN": "by Ti vacancies", "PBEsol": "as an interstitial", "RPBE": "by Ti vacancies", "optB86b-vdW": "as an interstitial"}}}, "run_times": ["r²SCAN relaxation of the perfect supercell, in our DFT code (96 atoms): 67 s on 16 vCPUs (AMD EPYC).", "r²SCAN single points at the full cutoff, on the fine mesh with a search for lower electronic states, and on the coarse mesh, in our DFT code, 6 runs (96 to 97 atoms): 23 to 38 s each on one H100.", "single points in PBEsol, RPBE, optB86b-vdW, in our DFT code, 4 runs (96 to 97 atoms): 10 to 68 s each on one H100.", "relaxations of a reference crystal or molecule in each functional, in our DFT code, 8 runs (2 to 8 atoms): 6 to 78 s each on 8 vCPUs (AMD EPYC).", "a search for single sites' forms with the learned potential PET-MAD-S 1.6, which only proposes structures, 2 runs (96 atoms): 44 to 51 s each on 4 vCPUs (Intel Xeon).", "r²SCAN relaxations of one site, in our DFT code, 2 runs (96 atoms): 247 to 279 s each on 8 vCPUs (AMD EPYC 9755).", "a search for forms and paths with the learned potential PET-MAD-S 1.6, which only proposes structures (97 atoms): 1,282 s on 8 vCPUs (AMD EPYC).", "a stretch of the search for the lowest path, which is many r²SCAN relaxations and elastic bands, in our DFT code (97 atoms): 617 s on one H100."]}